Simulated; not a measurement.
{"material": "WB on InGaP₂(001)", "family": "metallic compounds on III–V and II–VI semiconductors", "design": {"semiconductor": "InGaP2", "face": "(001)", "contact": "WB"}, "name": "WB on InGaP₂(001)", "semiconductor": "InGaP2", "semiconductor_face": "(001)", "contact": "WB", "contact_structure": "relaxed from COD 9008954", "contact_space_group": "I4_1/amd", "spin": "none, so any magnetic order is left out", "terminating_element": null, "segregated_element": null, "method": "Periodic cells of alternating semiconductor and contact, each with two interfaces and its own orientation of the contact, which takes the strain. The learned potential PET-MAD chose each cell's endings and arrangement. Our DFT code then relaxed all but the semiconductor's middle in r²SCAN (PAW, 480 eV). A barrier joins r²SCAN's Fermi level to the bulk's HSE06 band edges through the electrostatic potential in that middle, with spin–orbit coupling in the valence edge. It and the interface energy are means of the cell's two interfaces. The interface energy is against the bulk semiconductor and the strained contact, whose strain energy is the learned potential's, at the chemical potentials given, which are in the middle of any range that is left free, and against the pure element for any added atoms. That with no reservoir has each cell at the potentials that favour it least, of those that the two crystals allow with the difference between the two mixed elements held as given. A relaxation has settled once its forces are under 0.12 eV/Å and the next step promises under 0.03 eV, or once they are under 0.35 eV/Å and two steps have gained under 0.03 eV.", "check_against_measurements": {"summary": "This method failed its comparison with measurements on such contacts. Against 47 published barriers of cleanly laid contacts on III–V crystals, nearly all pure metals and two on an antimony-covered face, it was 0.30 eV off (root mean square), and 0.19 eV too low on average. The difference between two contacts on one crystal was 0.22 eV off, which is worse than the 0.17 eV of predicting none, though the difference between two semiconductors under one metal did beat that. These compounds, the ordered alloys and interface energies are unchecked. So these values are this method's, and aren't known to be a real contact's.", "properties": {}}, "notes": ["with one cell, the barrier is that of the arrangement found, and another search could give a different one", "every interface is clean and at 0 K; the search lets the outer 3 to 4 Å of each crystal mix, which for a reactive metal can take up most or all of the contact, as that may be only 11 Å thick", "the search is short and can miss the lowest arrangement, and the barriers have no image lowering or band bending", "the k-mesh is shifted to leave out the zone's centre, so states at a band's very edge aren't sampled; a negative barrier means that the Fermi level lies in the band, and its size is rough", "VASP supplied the band edges' small steps from the k-mesh to the true extrema, and the spin–orbit shift", "the two mixed elements' chemical potentials differ as the energies of formation of InP and GaP do, or as nearly as the contact allows", "InGaP₂ is an ordered crystal, which stands for the alloy with equal parts"], "caution": "Some of these results are doubtful; see the notes after them.", "electron_barrier_eV": 0.89, "hole_barrier_eV": 0.84, "hse06_band_gap_eV": 1.73, "interface_energy_J_per_m2": 1.66, "interface_energy_with_no_reservoir_J_per_m2": 1.91, "values_are": "means over the cells", "cells_without_a_result": 0, "barrier_standard_error_eV": 0.14, "barrier_standard_error_is": "from the 0.14 eV by which such a contact's cells usually scatter", "chemical_potentials_against_the_elements_eV": {"In": -0.35, "Ga": -0.64, "P": -0.35, "W": -0.38, "B": -0.38}, "cells": [{"contact_face": "(001)", "contact_strains_percent": [1.1, 1.1], "area_angstrom2": 80.1, "formula": "B62Ga20In21P46W64", "electron_barrier_eV": 0.89, "hole_barrier_eV": 0.84, "interface_energy_J_per_m2": 1.66, "rough_electron_barriers_at_the_semiconductors_upper_and_lower_faces_from_the_field_in_its_middle_eV": [0.82, 0.96], "k_mesh": [4, 4, 1], "largest_force_eV_per_angstrom": 0.068, "relaxation_settled": true, "thickest_mixed_layer_angstrom": 0.0, "contact_atoms": 126, "contact_atoms_over_3.6_angstrom_from_the_semiconductors": 87, "structure_from_the_learned_potential": {"lattice_angstrom": [[4.002, 8.004, 0.0], [-8.004, 4.002, 0.0], [3.935, 0.94, 41.349]], "species": ["W", "W", "W", "W", "W", "W", "W", "W", "B", "B", "B", "B", "B", "B", "B", "B", "B", "B", "B", "B", "B", "B", "B", "W", "W", "W", "W", "W", "W", "W", "W", "P", "P", "P", "P", "P", "P", "In", "In", "In", "In", "In", "P", "P", "P", "P", "P", "Ga", "Ga", "Ga", "Ga", "Ga", "P", "P", "P", "P", "P", "In", "In", "In", "In", "In", "P", "P", "P", "P", "P", "Ga", "Ga", "Ga", "Ga", "Ga", "P", "P", "P", "P", "P", "In", "In", "In", "In", "In", "P", "P", "P", "P", "P", "Ga", "Ga", "Ga", "Ga", "Ga", "P", "P", "P", "P", "P", "In", "In", "In", "In", "In", "P", "P", "P", "P", "P", "Ga", "Ga", "Ga", "Ga", "In", "P", "P", "Ga", "P", "P", "P", "W", "W", "W", "W", "W", "W", "W", "W", "B", "B", "B", "B", "B", "B", "B", "B", "B", "B", "B", "B", "B", "B", "B", "W", "W", "W", "W", "W", "W", "W", "W", "W", "W", "W", "W", "W", "W", "W", "W", "B", "B", "B", "B", "B", "B", "B", "B", "B", "B", "B", "B", "B", "B", "B", "B", "W", "W", "W", "W", "W", "W", "W", "W", "W", "W", "W", "W", "W", "W", "W", "W", "B", "B", "B", "B", "B", "B", "B", "B", "B", "B", "B", "B", "B", "B", "B", "B", "W", "W", "W", "W", "W", "W", "W", "W"], "cartesian_positions_angstrom": [[-3.5, 8.535, -15.532], [3.505, 7.48, -15.533], [-1.508, 2.538, -15.51], [-2.487, 5.472, -15.51], [-0.498, 9.51, -15.511], [1.491, 3.532, -15.507], [0.502, 6.504, -15.51], [-5.487, 4.478, -15.507], [1.522, 8.52, -14.849], [-1.518, 7.494, -14.847], [0.518, 1.523, -14.829], [-4.515, 6.489, -14.828], [-2.494, 10.5, -14.778], [2.499, 5.514, -14.779], [-0.521, 4.512, -14.764], [-3.476, 3.498, -14.766], [-3.035, 6.967, -13.897], [-0.958, 1.045, -13.897], [0.005, 8.006, -13.872], [-5.999, 6.006, -13.78], [0.979, 5.061, -13.751], [-4.972, 2.951, -13.752], [-3.999, 10.008, -13.69], [-6.963, 4.029, -13.115], [-5.038, 7.983, -13.114], [-2.017, 8.946, -13.103], [2.026, 7.071, -13.103], [-1.061, 6.046, -13.092], [-2.936, 1.964, -13.095], [-4.035, 4.954, -13.076], [0.039, 3.057, -13.075], [-1.997, 4.004, -11.865], [0.002, 8.01, -11.806], [-0.874, 0.94, -11.789], [-3.122, 7.073, -11.791], [1.482, 3.756, -11.174], [-5.477, 4.26, -11.176], [-2.005, 9.921, -10.282], [1.998, 6.098, -10.274], [-2.036, 2.19, -9.772], [-1.966, 5.82, -9.774], [-6.006, 6.006, -9.521], [-4.002, 10.009, -8.558], [-0.136, 9.971, -8.398], [0.132, 6.046, -8.395], [-0.077, 2.025, -8.161], [-3.925, 5.987, -8.164], [-4.03, 3.936, -6.981], [-3.953, 8.099, -7.061], [-0.044, -0.086, -7.06], [0.033, 4.077, -6.981], [0.002, 8.01, -7.051], [-6.049, 3.981, -5.725], [2.053, 4.022, -5.726], [1.985, 7.982, -5.723], [-1.998, 4.002, -5.708], [-1.98, 8.026, -5.724], [-2.001, 10.005, -4.164], [-6.003, 6.003, -4.164], [2.001, 6.003, -4.164], [-2.001, 2.001, -4.164], [-2.001, 6.003, -4.164], [0.0, 10.005, -2.616], [-4.002, 6.003, -2.616], [-4.002, 10.005, -2.616], [0.0, 2.001, -2.616], [0.0, 6.003, -2.616], [-4.002, 4.002, -1.308], [-4.002, 8.004, -1.308], [0.0, 0.0, -1.308], [0.0, 4.002, -1.308], [0.0, 8.004, -1.308], [-6.003, 4.002, 0.0], [2.001, 4.002, 0.0], [2.001, 8.004, 0.0], [-2.001, 4.002, 0.0], [-2.001, 8.004, 0.0], [-2.001, 10.005, 1.549], [-6.003, 6.003, 1.549], [2.001, 6.003, 1.549], [-2.001, 2.001, 1.549], [-2.001, 6.003, 1.549], [0.0, 10.005, 3.098], [-4.002, 6.003, 3.098], [-4.002, 10.005, 3.098], [0.0, 2.001, 3.098], [0.0, 6.003, 3.098], [-4.002, 4.002, 4.406], [-4.002, 8.004, 4.406], [0.0, 0.0, 4.406], [0.0, 4.002, 4.406], [0.0, 8.004, 4.406], [-5.995, 3.976, 5.68], [1.952, 4.053, 5.739], [1.964, 7.995, 5.71], [-1.964, 4.023, 5.747], [-1.958, 7.96, 5.721], [-6.069, 5.994, 7.175], [-1.839, 9.985, 7.226], [-2.067, 1.993, 7.249], [1.836, 6.057, 7.348], [-1.844, 6.006, 7.362], [-3.976, 9.831, 8.524], [-4.023, 5.978, 8.607], [-0.058, 1.652, 8.73], [-3.935, 2.161, 8.965], [-0.005, 6.457, 9.119], [-4.004, 7.931, 9.834], [-3.846, 11.64, 9.928], [-4.082, 4.207, 10.094], [-0.038, 8.521, 10.699], [-0.126, 2.827, 10.929], [-5.71, 7.5, 11.288], [-2.326, 8.438, 11.299], [-0.056, 5.78, 11.459], [-6.088, 3.937, 11.757], [2.903, 7.008, 11.888], [-3.052, 4.929, 12.09], [-3.018, 9.981, 13.206], [0.956, 7.897, 13.202], [-5.107, 5.967, 13.22], [1.964, 4.953, 13.241], [-2.071, 6.966, 13.249], [-0.034, 0.871, 13.267], [-1.092, 3.946, 13.282], [-4.084, 2.984, 13.292], [-2.085, 1.936, 13.843], [-1.024, 8.948, 13.866], [0.905, 2.944, 13.914], [-4.053, 7.943, 13.917], [-0.087, 5.938, 13.952], [-6.042, 3.961, 14.047], [2.938, 6.93, 14.051], [-3.564, 6.422, 14.925], [-0.568, 7.444, 14.937], [0.432, 4.446, 14.955], [2.422, 8.446, 14.957], [-4.551, 9.44, 14.96], [-2.575, 3.462, 14.964], [-1.555, 10.444, 14.973], [-6.558, 5.46, 14.973], [-2.556, 8.45, 15.651], [0.446, 9.432, 15.652], [-5.561, 7.444, 15.66], [-0.573, 2.426, 15.66], [-4.539, 4.446, 15.68], [-1.577, 5.436, 15.684], [-3.566, 11.451, 15.704], [1.418, 6.451, 15.707], [-0.572, 7.442, 17.44], [0.43, 4.441, 17.44], [-4.568, 9.446, 17.442], [-3.565, 6.449, 17.431], [-2.567, 3.439, 17.437], [2.435, 8.446, 17.45], [-6.564, 5.448, 17.445], [-1.562, 10.447, 17.443], [-1.57, 5.441, 18.134], [-0.565, 2.44, 18.132], [-5.568, 7.447, 18.131], [-4.563, 4.446, 18.135], [0.434, 9.442, 18.13], [1.431, 6.441, 18.139], [-3.564, 11.447, 18.141], [-2.567, 8.448, 18.13], [-0.067, 5.943, 19.176], [0.937, 2.944, 19.177], [-4.066, 7.947, 19.175], [-3.065, 4.945, 19.172], [-2.065, 1.942, 19.179], [2.938, 6.944, 19.18], [-6.064, 3.945, 19.177], [-1.065, 8.946, 19.176], [-2.067, 6.947, 19.864], [-1.065, 3.942, 19.865], [1.936, 4.942, 19.867], [-5.064, 5.949, 19.864], [-4.064, 2.942, 19.864], [0.934, 7.945, 19.867], [-0.063, 0.943, 19.868], [-3.064, 9.946, 19.868], [-0.064, 5.946, 21.641], [0.939, 2.946, 21.64], [-4.064, 7.948, 21.641], [-3.063, 4.947, 21.638], [-2.064, 1.942, 21.639], [2.938, 6.946, 21.64], [-6.064, 3.947, 21.638], [-1.064, 8.946, 21.64], [-2.065, 6.947, 22.331], [-1.065, 3.945, 22.324], [1.936, 4.946, 22.328], [-5.064, 5.95, 22.327], [-4.066, 2.945, 22.321], [0.934, 7.944, 22.328], [-0.064, 0.944, 22.328], [-3.065, 9.95, 22.324], [-1.564, 5.448, 23.371], [-0.564, 2.441, 23.37], [-5.564, 7.452, 23.374], [-4.564, 4.448, 23.367], [0.437, 9.446, 23.368], [1.436, 6.442, 23.373], [-3.564, 11.453, 23.37], [-2.564, 8.446, 23.372], [-0.561, 7.446, 24.066], [0.438, 4.443, 24.067], [-4.562, 9.449, 24.067], [-3.564, 6.445, 24.066], [-2.565, 3.444, 24.059], [2.434, 8.44, 24.058], [-6.559, 5.453, 24.058], [-1.56, 10.448, 24.059]]}, "structure_relaxed_in_r2scan": {"lattice_angstrom": [[4.002, 8.004, 0.0], [-8.004, 4.002, 0.0], [3.936, 0.938, 41.28]], "species": ["W", "W", "W", "W", "W", "W", "W", "W", "B", "B", "B", "B", "B", "B", "B", "B", "B", "B", "B", "B", "B", "B", "B", "W", "W", "W", "W", "W", "W", "W", "W", "P", "P", "P", "P", "P", "P", "In", "In", "In", "In", "In", "P", "P", "P", "P", "P", "Ga", "Ga", "Ga", "Ga", "Ga", "P", "P", "P", "P", "P", "In", "In", "In", "In", "In", "P", "P", "P", "P", "P", "Ga", "Ga", "Ga", "Ga", "Ga", "P", "P", "P", "P", "P", "In", "In", "In", "In", "In", "P", "P", "P", "P", "P", "Ga", "Ga", "Ga", "Ga", "Ga", "P", "P", "P", "P", "P", "In", "In", "In", "In", "In", "P", "P", "P", "P", "P", "Ga", "Ga", "Ga", "Ga", "In", "P", "P", "Ga", "P", "P", "P", "W", "W", "W", "W", "W", "W", "W", "W", "B", "B", "B", "B", "B", "B", "B", "B", "B", "B", "B", "B", "B", "B", "B", "W", "W", "W", "W", "W", "W", "W", "W", "W", "W", "W", "W", "W", "W", "W", "W", "B", "B", "B", "B", "B", "B", "B", "B", "B", "B", "B", "B", "B", "B", "B", "B", "W", "W", "W", "W", "W", "W", "W", "W", "W", "W", "W", "W", "W", "W", "W", "W", "B", "B", "B", "B", "B", "B", "B", "B", "B", "B", "B", "B", "B", "B", "B", "B", "W", "W", "W", "W", "W", "W", "W", "W"], "cartesian_positions_angstrom": [[-3.495, 8.525, -15.509], [3.5, 7.495, -15.508], [-1.523, 2.557, -15.48], [-2.474, 5.459, -15.48], [-0.479, 9.518, -15.498], [1.474, 3.512, -15.486], [0.484, 6.502, -15.496], [-5.474, 4.501, -15.485], [1.512, 8.521, -14.801], [-1.507, 7.497, -14.801], [0.515, 1.513, -14.784], [-4.512, 6.5, -14.784], [-2.492, 10.495, -14.75], [2.495, 5.524, -14.75], [-0.535, 4.514, -14.716], [-3.463, 3.502, -14.717], [-3.02, 6.967, -13.846], [-0.979, 1.048, -13.846], [0.002, 8.009, -13.839], [-6.001, 6.008, -13.742], [0.978, 5.054, -13.734], [-4.977, 2.96, -13.736], [-4.0, 10.01, -13.726], [-6.952, 4.022, -13.097], [-5.05, 7.995, -13.098], [-2.003, 8.964, -13.072], [2.006, 7.053, -13.072], [-1.028, 6.069, -13.032], [-2.972, 1.945, -13.033], [-4.048, 4.973, -13.058], [0.052, 3.04, -13.058], [-1.999, 4.007, -11.836], [0.002, 8.01, -11.705], [-0.822, 0.881, -11.747], [-3.175, 7.131, -11.747], [1.456, 3.768, -11.142], [-5.452, 4.244, -11.143], [-2.006, 9.927, -10.236], [2.009, 6.089, -10.236], [-2.113, 2.182, -9.837], [-1.886, 5.829, -9.837], [-6.002, 6.006, -9.515], [-4.001, 10.006, -8.547], [-0.135, 9.973, -8.37], [0.138, 6.041, -8.369], [-0.116, 2.022, -8.215], [-3.883, 5.985, -8.215], [-4.026, 3.956, -6.99], [-3.949, 8.076, -7.071], [-0.051, -0.069, -7.072], [0.026, 4.052, -6.992], [0.001, 8.007, -7.033], [-6.05, 3.993, -5.729], [2.049, 4.011, -5.729], [1.988, 7.986, -5.713], [-2.0, 4.002, -5.704], [-1.986, 8.023, -5.713], [-2.001, 10.005, -4.164], [-6.003, 6.003, -4.164], [2.001, 6.003, -4.164], [-2.001, 2.001, -4.164], [-2.001, 6.003, -4.164], [0.0, 10.005, -2.616], [-4.002, 6.003, -2.616], [-4.002, 10.005, -2.616], [0.0, 2.001, -2.616], [0.0, 6.003, -2.616], [-4.002, 4.002, -1.308], [-4.002, 8.004, -1.308], [0.0, 0.0, -1.308], [0.0, 4.002, -1.308], [0.0, 8.004, -1.308], [-6.003, 4.002, 0.0], [2.001, 4.002, 0.0], [2.001, 8.004, 0.0], [-2.001, 4.002, 0.0], [-2.001, 8.004, 0.0], [-2.001, 10.005, 1.549], [-6.003, 6.003, 1.549], [2.001, 6.003, 1.549], [-2.001, 2.001, 1.549], [-2.001, 6.003, 1.549], [0.0, 10.005, 3.098], [-4.002, 6.003, 3.098], [-4.002, 10.005, 3.098], [0.0, 2.001, 3.098], [0.0, 6.003, 3.098], [-4.002, 4.002, 4.406], [-4.002, 8.004, 4.406], [0.0, 0.0, 4.406], [0.0, 4.002, 4.406], [0.0, 8.004, 4.406], [-5.995, 3.98, 5.678], [1.954, 4.07, 5.743], [1.959, 7.993, 5.709], [-1.966, 4.032, 5.744], [-1.958, 7.962, 5.727], [-6.064, 6.001, 7.17], [-1.849, 9.989, 7.228], [-2.075, 1.997, 7.238], [1.838, 6.07, 7.374], [-1.841, 6.004, 7.38], [-3.973, 9.853, 8.549], [-4.026, 5.996, 8.615], [-0.059, 1.654, 8.702], [-3.941, 2.18, 8.949], [-0.007, 6.444, 9.169], [-4.013, 7.946, 9.849], [-3.807, 11.668, 9.954], [-4.071, 4.22, 10.098], [-0.066, 8.531, 10.688], [-0.131, 2.788, 10.918], [-5.702, 7.474, 11.299], [-2.343, 8.452, 11.308], [-0.073, 5.679, 11.456], [-6.067, 3.93, 11.72], [2.857, 7.025, 11.872], [-3.04, 4.927, 12.086], [-3.019, 9.979, 13.179], [0.942, 7.929, 13.214], [-5.11, 5.977, 13.216], [1.942, 4.958, 13.233], [-2.048, 6.963, 13.247], [-0.047, 0.904, 13.266], [-1.071, 3.945, 13.289], [-4.061, 2.973, 13.284], [-2.081, 1.951, 13.91], [-1.03, 8.953, 13.853], [0.903, 2.948, 13.9], [-4.056, 7.946, 13.923], [-0.088, 5.945, 13.993], [-6.031, 3.955, 14.04], [2.942, 6.94, 14.033], [-3.552, 6.394, 14.892], [-0.563, 7.447, 14.944], [0.434, 4.448, 14.958], [2.422, 8.461, 14.954], [-4.553, 9.447, 14.946], [-2.577, 3.475, 14.948], [-1.552, 10.439, 14.958], [-6.565, 5.459, 14.961], [-2.576, 8.442, 15.644], [0.452, 9.453, 15.658], [-5.548, 7.429, 15.649], [-0.577, 2.433, 15.663], [-4.519, 4.458, 15.673], [-1.613, 5.44, 15.679], [-3.561, 11.448, 15.697], [1.429, 6.453, 15.693], [-0.571, 7.441, 17.412], [0.435, 4.444, 17.412], [-4.564, 9.442, 17.419], [-3.566, 6.453, 17.413], [-2.567, 3.44, 17.417], [2.433, 8.454, 17.426], [-6.562, 5.452, 17.413], [-1.561, 10.444, 17.411], [-1.571, 5.444, 18.112], [-0.56, 2.443, 18.108], [-5.571, 7.448, 18.104], [-4.56, 4.447, 18.112], [0.432, 9.443, 18.107], [1.433, 6.444, 18.11], [-3.563, 11.448, 18.113], [-2.564, 8.452, 18.102], [-0.067, 5.944, 19.16], [0.936, 2.945, 19.155], [-4.065, 7.946, 19.164], [-3.068, 4.947, 19.159], [-2.066, 1.946, 19.163], [2.939, 6.946, 19.16], [-6.063, 3.944, 19.154], [-1.064, 8.946, 19.158], [-2.064, 6.946, 19.84], [-1.065, 3.948, 19.842], [1.938, 4.948, 19.84], [-5.066, 5.946, 19.839], [-4.066, 2.943, 19.84], [0.937, 7.944, 19.838], [-0.063, 0.941, 19.843], [-3.065, 9.947, 19.845], [-0.068, 5.951, 21.62], [0.939, 2.941, 21.615], [-4.064, 7.944, 21.618], [-3.071, 4.949, 21.621], [-2.066, 1.942, 21.614], [2.937, 6.952, 21.618], [-6.066, 3.949, 21.616], [-1.064, 8.945, 21.617], [-2.066, 6.947, 22.31], [-1.062, 3.945, 22.295], [1.937, 4.947, 22.299], [-5.065, 5.951, 22.299], [-4.067, 2.944, 22.291], [0.934, 7.943, 22.299], [-0.064, 0.945, 22.301], [-3.069, 9.948, 22.295], [-1.568, 5.451, 23.355], [-0.562, 2.443, 23.349], [-5.568, 7.45, 23.351], [-4.565, 4.444, 23.349], [0.434, 9.449, 23.347], [1.438, 6.443, 23.352], [-3.568, 11.453, 23.352], [-2.563, 8.441, 23.354], [-0.561, 7.45, 24.051], [0.436, 4.443, 24.048], [-4.566, 9.447, 24.049], [-3.569, 6.446, 24.052], [-2.56, 3.441, 24.044], [2.427, 8.446, 24.034], [-6.558, 5.45, 24.036], [-1.571, 10.448, 24.043]]}}], "notes_on_the_results": {"notes": ["in cell 1 the two interfaces together are rich in the semiconductor's anions, as the search could choose among a face's endings and add atoms; a real contact with fewer to draw on could have another barrier", "the search could add or remove atoms at the chemical potentials given, as if from a reservoir, and the interface energy includes what that gained; had the two crystals been their only source, with pure elements left over or the alloy's proportions shifted, the same cells would give 1.91 J/m², or less if those elements reacted in turn", "along (001) this ordered alloy is a stack of pure planes, and the search tried only three of each face's four endings, so which parent compound's layer meets the contact, and a surplus of up to a plane, may come from that limit or from only a slight preference"]}, "run_times": ["structure search with the learned potential PET-MAD, 2 runs (195 to 213 atoms): 1,211 to 1,279 s each on 16 vCPUs (AMD EPYC).", "r²SCAN relaxation in our DFT code (213 atoms): 369 s on 16 vCPUs (AMD EPYC).", "r²SCAN single point in our DFT code (213 atoms): 556 s on 60 vCPUs (AMD EPYC)."]}